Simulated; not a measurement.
{"formula": "SrZn2MnF8", "space_group": "I-4", "property": "refractive index and optical absorption", "method": {"name": "r²SCAN+U by independent particles, moved to HSE06's gap, without excitons, local fields, phonons or spin–orbit coupling", "program": "dft", "known_error": "We have no test on magnets, and in our tests on 54 other crystals with direct gaps over 1.2 eV, it missed the refractive index measured below the gap by 3% on average."}, "notes": ["In a magnet one shift for all transitions is crude, and those within an ion's own shell, which colour many such crystals, are missing.", "The onsets share the error of HSE06's gap. We have no test on such salts of divalent manganese, and in our tests on ten ionic halides without moments, to which it gave 4 to 6 eV, HSE06 was 1.1 to 2.6 eV narrower than the measured band gap.", "The remaining notes are on the crystal's structure and ground state.", "In our tests on five chlorides and bromides, the gap in r²SCAN with a U was up to 1.5 eV too narrow. We have tested no fluoride, whose gap may be several eV too narrow.", "r²SCAN+U can choose the wrong magnetic order, or give one to a crystal that really has none."], "caution": "The crystal's structure or ground state is in some doubt; see the notes after the results.", "structure": {"cell": {"a": 5.276, "c": 11.105}, "sites": [["Sr", "2a", 0, 0, 0], ["Zn", "2b", 0, 0, 0.5], ["Zn", "2c", 0, 0.5, 0.25], ["Mn", "2d", 0, 0.5, 0.75], ["F", "8g", 0.1612, 0.2614, 0.5934], ["F", "8g", 0.1925, 0.7601, 0.1695]], "relaxed_in": "r²SCAN+U (U = 1.7 eV on Mn)", "starting_structure": "a calculated one from the Alexandria database"}, "values": {"refractive_index_at_long_wavelengths": 1.5, "electronic_permittivity": 2.27, "refractive_index_at_589_nm": 1.51, "refractive_index_at_589_nm_by_polarisation": {"across c": 1.52, "along c": 1.51}, "birefringence_at_long_wavelengths": 0.008, "birefringence_at_589_nm": 0.008, "abbe_number": 79, "onset_of_direct_absorption_at_1_per_μm_eV": 6.63, "onset_above_band_gap_eV": 1.33, "onset_of_direct_absorption_at_10_per_μm_eV": 7.58, "direct_absorption_at_589_nm_per_μm": 0, "efficiency_of_an_ideal_solar_cell_0.5_μm_thick_by_direct_absorption_percent": 0.0}, "ground_state": {"method": "r²SCAN+U", "program": "dft", "energy_above_hull_meV_per_atom": 44, "magnetic_order": "ferromagnetic", "kind_of_order_is_decided_in_this_method": false}, "notes_on_the_results": {"notes": ["Every transition is moved up by 1.23 eV, which makes the least direct gap 5.41 eV, as in HSE06. The band gap in HSE06 is 5.30 eV, and without phonons nothing is absorbed between the two.", "The transition across r²SCAN+U's least direct gap, at Γ, is forbidden or nearly so: its Kane energy 2|p|²/m is under 0.01 eV. The first transition at that point whose mean Kane energy is 1 eV or more lies 1.53 eV higher.", "Direct absorption that is under 1 per μm, but can still matter in a thick piece, begins at the least direct gap of 5.41 eV.", "Some polarisation reaches 1 per μm at 6.61 eV, and at 6.70 eV all of them do, a spread of 0.09 eV. By axis, it is first reached at 6.70 eV across c and 6.61 eV along c.", "Up to 12 eV, the mean ε₂, smoothed, has a peak of 1.2 at 9.6 eV.", "The remaining notes are on the crystal's structure and ground state.", "The magnetic order is undecided, since the lowest states are too close to rank with confidence.", "The gap depends on the order: in r²SCAN+U and on the same k-points, another state, with opposed spins and no net moment, has a gap that is 0.20 eV wider."]}, "run_times": {"this_property": ["HSE06 single point with band energies (12 atoms, 32 k-points, bands at 3 k-points, spin-polarised): 38 s on 16 vCPUs (AMD EPYC).", "r²SCAN+U single point with independent-particle optics, 2 runs (12 atoms, 256 k-points, spin-polarised): 91 s (1 k-point for the optics, 31 empty bands) and 10 min (45 empty bands) on 4 vCPUs (AMD EPYC).", "Together these used 58 vCPU-minutes."]}}